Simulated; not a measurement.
{"formula": "CsZn2(BO3)Cl2", "space_group": "R32", "property": "lattice thermal conductivity", "of": {"temperature_K": 300}, "method": {"name": "the phonons' Boltzmann equation with three-phonon, four-phonon and isotope scattering, and wave-like tunnelling between branches, on forces from r²SCAN", "program": "The DFT code, and phono3py 4.13, with our own scripts for the force constants, the four-phonon rates and the isotopes' scattering", "known_error": "In our test of r²SCAN near 300 K on 7 crystals with such strongly damped phonons, it was typically a factor of 1.4 from the measured value, and mostly too low. Our first tests had four-phonon rates from the quartic constants alone. With this record's method, on r²SCAN's or r²SCAN+rVV10's forces from the DFT code, 68 crystals' conductivities near 300 K lay a median of 12% above their measured values, and missed them by a factor of 1.3 on average. Most of those have no molecular ion."}, "notes": ["The crystal is taken as perfectly ordered, and any mixing of its elements on one kind of site, as in a solid solution, would usually lower the conductivity, and greatly if their masses differ widely.", "The conductivity is a mean over directions, for the perfect lattice as it is at 0 K, whether or not that survives to this temperature.", "The force constants were fitted to the forces in 158 randomly displaced supercells, with Born charges found by perturbation theory with r²SCAN.", "The strongest bonds set the cubic forces' share, which says little of a loosely held atom.", "The carriers' medians are weighted by the heat that each mode carries, and that of the free path needn't be the product of the other two. These medians follow whichever modes still carry the heat, so more scattering can raise them.", "Branches are counted from the lowest at each wavevector.", "The phonons' mesh has 1,089 wavevectors, and a listed mode's share of the heat is that of all its equivalent wavevectors together. The modes nearest Γ also stand for the longer waves that the mesh misses, so their shares, and those of the lowest frequencies, depend on the mesh. The four-phonon rates are sampled at random, so the lifetime and share of a mode that is scattered mostly that way can be far off.", "Tunnelling between branches is in the conductivity, and is left out of the shares of the heat and of the medians.", "Wavevectors q are in the reciprocal axes of the conventional cell.", "The remaining notes are on the crystal's structure and ground state.", "The gap in r²SCAN is typically 20 to 30% too narrow, by our tests."], "caution": "Some of these results are doubtful; see the notes after them.", "values": {"conductivity_W_per_m_K": 0.94, "conductivity_by_axis_W_per_m_K": {"a": 1.1, "b": 1.1, "c": 0.66}, "isotopically_pure_conductivity_W_per_m_K": 0.95, "conductivity_in_100_nm_grains_W_per_m_K": 0.86, "conductivity_by_axis_within_one_100_nm_grain_W_per_m_K": {"a": 1.0, "b": 1.0, "c": 0.57}, "frequency_below_which_heat_is_carried_in_100_nm_grains_cm-1": {"50%": 52, "90%": 184}, "percent_of_heat_by_the_lowest_three_branches_in_100_nm_grains": 47, "lattice_thermal_diffusivity_mm2_per_s": 0.67, "isochoric_heat_capacity_MJ_per_m3_K": 1.39, "heat_carriers": {"median_free_path_nm": null, "median_speed_km_per_s": 1.5, "median_lifetime_ps": null, "percent_of_heat_capacity_that_carries_half_the_heat": null}, "frequency_below_which_heat_is_carried_cm-1": {"50%": 47, "90%": 174}, "percent_of_heat_by_frequency_cm-1": {"0 to 25": 26, "25 to 50": 26, "50 to 75": 18, "75 to 100": 7, "100 to 125": 2, "125 to 150": 5, "150 to 175": 6, "175 to 200": 4, "200 to 225": 1, "225 to 250": 1, "over 250": 4}, "percent_of_heat_by_branch": {"1": 17, "2": 18, "3": 16, "4": 9, "5": 12, "6": 3, "7 to 27": 25}, "modes_that_carry_the_most_heat": [{"branch": 1, "at": "q = (1/11, 0, 0)", "equivalent_wavevectors": 6, "frequency_cm-1": 10, "speed_km_per_s": 1.5, "lifetime_ps": null, "percent_of_heat": null}, {"branch": 2, "at": "q = (1/11, 0, 0)", "equivalent_wavevectors": 6, "frequency_cm-1": 17, "speed_km_per_s": 1.5, "lifetime_ps": null, "percent_of_heat": null}, {"branch": 2, "at": "q = (1/11, 0, 1/3)", "equivalent_wavevectors": 6, "frequency_cm-1": 15, "speed_km_per_s": 1.4, "lifetime_ps": null, "percent_of_heat": null}, {"branch": 1, "at": "q = (0, 0, 1/3)", "equivalent_wavevectors": 2, "frequency_cm-1": 5, "speed_km_per_s": 1.4, "lifetime_ps": null, "percent_of_heat": null}, {"branch": 2, "at": "q = (0, 0, 1/3)", "equivalent_wavevectors": 2, "frequency_cm-1": 6, "speed_km_per_s": 1.6, "lifetime_ps": null, "percent_of_heat": null}, {"branch": 1, "at": "q = (0, 1/11, 1/3)", "equivalent_wavevectors": 6, "frequency_cm-1": 14, "speed_km_per_s": 1.5, "lifetime_ps": null, "percent_of_heat": null}, {"branch": 1, "at": "q = (1/11, 0, 1/3)", "equivalent_wavevectors": 6, "frequency_cm-1": 12, "speed_km_per_s": 1.2, "lifetime_ps": null, "percent_of_heat": null}, {"branch": 3, "at": "q = (0, 1/11, 1/3)", "equivalent_wavevectors": 6, "frequency_cm-1": 27, "speed_km_per_s": 2.1, "lifetime_ps": null, "percent_of_heat": null}], "heat_capacity_weighted_anharmonic_linewidth_percent_of_frequency": 4.7, "cubic_forces_at_classical_thermal_displacements_percent_of_harmonic": 18, "four_phonon_percent_of_heat_carrying_phonons_scattering": 18, "tunnelling_percent_of_conductivity": 16}, "structure": {"cell": {"a": 4.992, "c": 28.923}, "sites": [["Cs", "3a", 0, 0, 0], ["Zn", "6c", 0, 0, 0.1905], ["B", "3b", 0, 0, 0.5], ["O", "9e", 0.2755, 0, 0.5], ["Cl", "6c", 0, 0, 0.2687]], "relaxed_in": "r²SCAN", "starting_structure": "a calculated one from the Open Quantum Materials Database"}, "ground_state": {"method": "r²SCAN", "program": "dft", "energy_above_hull_meV_per_atom": 11, "magnetic_order": "none"}, "notes_on_the_results": {"notes": ["The isotopes' scattering is by Tamura's formula, with each atom's density of modes from our own sum over 37,037 wavevectors, in place of phono3py's widths.", "The four-phonon rates are our own sum of the golden rule. Beside the quartic constants, their amplitude has the cubic ones in second order, which cancel much of the quartic term where stiff bonds swing.", "Resonances, which the three-phonon rates already count, are subtracted from the four-phonon ones, and a rate that then falls below zero is set to zero.", "The conductivity along c may not be converged, since the mesh of phonons has no more wavevectors along c than the coarser one that checks it.", "In a piezoelectric crystal single modes' lifetimes are sensitive to the dynamical quadrupoles, which are left out. So the listed modes have no lifetimes or shares of the heat, and only the speed is given for the carriers.", "The conductivity would be 21% higher without four-phonon scattering, and 1% lower in the relaxation-time approximation.", "Our own correction for the longest sound waves, which phono3py's mesh samples poorly, gives 4% of the conductivity.", "The grains' walls are taken to scatter every phonon. The conductivity in grains includes 0.16 W/(m K) of tunnelling, which was calculated again with the walls' scattering added to the modes' widths. The values by axis within one grain include tunnelling.", "Tunnelling isn't calculated again for the mean values without four-phonon scattering and with one isotope of each element, but is held at 0.15 W/(m K).", "By the fitted force constants, the lowest optical mode at Γ is 35 cm⁻¹, moving the atoms mostly perpendicular to c, with 39% of its kinetic energy on Cs, 32% on Zn and 16% on O; and the lowest mode of the waves that double the cell, at q = (0, 1/2, 1), is 14 cm⁻¹, with 67% of its kinetic energy on Cs and 24% on Cl. Under 40 cm⁻¹ the fit can be off by tens of cm⁻¹, and can hide a weak instability. A mode can be low because its atoms are heavy, so these shares needn't show which atom is held most loosely.", "At 300 K its phonons are strongly damped. Heat then also shifts their frequencies, which is left out, and can change the value by a third or more.", "A separate calculation of its harmonic spectrum, by frozen waves, found no imaginary mode at its own wavevectors."]}, "run_times": {"this_property": ["Drawing of randomly displaced supercells: 1 s on 4 vCPUs (AMD EPYC).", "r²SCAN single point, 132 runs: from 11 s (27 atoms, 6 k-points) to 27 s (36 atoms, 2×2×2 k-mesh) on 4 vCPUs (AMD EPYC), summing to 40 min.", "r²SCAN single point, 30 runs (45 atoms): from 5 s to 11 s (both of those: 6 k-points) on 16 vCPUs (AMD EPYC), summing to 4.5 min.", "r²SCAN DFPT permittivity and Born charges with their ground state (9 atoms, 49 k-points, further k-points of its own for the field's response): 26 s on 4 vCPUs (AMD EPYC).", "phono3py and our own script, phonon Boltzmann transport with three-phonon scattering and randomly sampled four-phonon processes, after a fit of force constants to given forces (9 atoms, 1,089 three-phonon q-points): 16 min on 16 vCPUs (AMD EPYC).", "Together these used 8.1 vCPU-hours."]}}